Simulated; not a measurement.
{"formula": "KPI4", "space_group": "C2", "property": "refractive index and optical absorption", "method": {"name": "r²SCAN+rVV10 by independent particles, moved to HSE06's gap, without excitons, local fields, phonons or spin–orbit coupling", "program": "dft", "known_error": "In our tests on 54 crystals with direct gaps over 1.2 eV, it missed the refractive index measured below the gap by 3% on average, while Abbe numbers were about a quarter too high, and absorption near the edge was often only half the measured."}, "notes": ["Local fields would lower the index and the absorption most for light polarised perpendicular to its layers. In our tests on four layered semiconductors, that index less the one within the layers was 0.2 to 0.6 too high, so a large birefringence may be half the real one, and a small one many times too small or of the wrong sign. If p, d or f levels of I form a band edge, spin–orbit coupling mixes them, which can brighten a weak or forbidden transition, though not one that parity forbids, and can shrink the spread between polarisations.", "The onsets share the error of HSE06's gap. In our tests on 150 semiconductors to which it gave 1 to 4 eV, HSE06 missed the measured gap by 0.3 eV on average, and was up to about 1 eV too narrow in ionic ones.", "Coordinates of k are in the reciprocal axes of the conventional cell.", "The remaining notes are on the crystal's structure and ground state.", "The gap of a halide in r²SCAN+rVV10 is typically 25 to 35% too narrow, by our tests.", "With spin–orbit coupling a gap in r²SCAN+rVV10 is usually too narrow, so it needn't be nearer the real one than the gap without."], "caution": "Some of these results are doubtful; see the notes after them.", "values": {"refractive_index_at_long_wavelengths": 2.33, "electronic_permittivity": 5.41, "refractive_index_at_589_nm": 2.64, "refractive_index_at_589_nm_by_polarisation": {"along b": 2.23, "at 28° from a": 2.46, "at 41° from c": 3.14}, "birefringence_at_long_wavelengths": 0.519, "birefringence_at_589_nm": 0.908, "abbe_number": null, "onset_of_direct_absorption_at_1_per_μm_eV": 2.61, "onset_above_band_gap_eV": 0.09, "onset_of_direct_absorption_at_10_per_μm_eV": 2.72, "direct_absorption_at_589_nm_per_μm": 0, "efficiency_of_an_ideal_solar_cell_0.5_μm_thick_by_direct_absorption_percent": 10.4}, "structure": {"cell": {"a": 12.908, "b": 4.622, "c": 8.391, "beta": 103.46}, "sites": [["K", "2a", 0, 0, 0], ["P", "2b", 0, 0.4402, 0.5], ["I", "4c", 0.1273, 0.108, 0.4091], ["I", "4c", 0.138, 0.502, 0.8163]], "relaxed_in": "r²SCAN+rVV10", "starting_structure": "a calculated one from the Alexandria database"}, "ground_state": {"method": "r²SCAN+rVV10", "program": "dft", "energy_above_hull_meV_per_atom": 64, "magnetic_order": "none"}, "notes_on_the_results": {"notes": ["Every transition is moved up by 0.51 eV, which makes the least direct gap 2.52 eV, as in HSE06. That is also its band gap.", "The transition across r²SCAN+rVV10's least direct gap, at the zone-boundary point k = (1, 0, 0), is forbidden or nearly so: its Kane energy 2|p|²/m is under 0.01 eV. The first transition at that point whose mean Kane energy is 1 eV or more lies 0.11 eV higher.", "Some polarisation reaches 1 per μm at 2.59 eV, and at 2.92 eV all of them do, a spread of 0.34 eV. The first polarisation lies at 45° from c and the last at 26° from a, 85° apart.", "Up to 10 eV, the mean ε₂, smoothed by 0.1 eV, has peaks of 7.1 at 3.3 eV and 5.6 at 8.4 eV.", "The mean index rises by 0.4913 from 656 to 486 nm, for an Abbe number of 3.3, which doesn't count, since the crystal absorbs at or near those wavelengths.", "Sunlight (AM1.5G) offers 5.9 mA/cm² above the band gap of 2.52 eV, of which a film 500 nm thick on a mirror, with no reflection at its front, absorbs 5.1. With only the radiative loss of a perfect absorber with that gap, a film's efficiency would be 10.4%.", "Spin–orbit coupling, which is left out, narrows the least direct gap by 0.16 eV, and may move the onsets by as much.", "The remaining notes are on the crystal's structure and ground state.", "The crystal's relaxation began in space group P1 with 6 atoms in the primitive cell, and ended within 0.03 Å of the higher symmetry of space group C2."]}, "run_times": {"this_property": ["HSE06 single point with band energies (6 atoms, 48 k-points, bands at 1 k-point): 10 s on 16 vCPUs (AMD EPYC).", "r²SCAN+rVV10 single point with independent-particle optics (6 atoms, 72 k-points, 82 bands, k·p interpolation between the k-points): 32 s on 4 vCPUs (AMD EPYC).", "r²SCAN+rVV10 single point with independent-particle optics (6 atoms, 72 k-points, 1 k-point for the optics, 14 empty bands): 27 s on 4 vCPUs (AMD EPYC).", "Together these used 6.6 vCPU-minutes."]}}